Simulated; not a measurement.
{"formula": "Cs2HgF4", "space_group": "I4/mmm", "property": "band gap under pressure", "method": {"name": "r²SCAN, from cells of slightly less and more volume with the shape and atoms relaxed, at 0 K", "program": "dft", "known_error": "In our tests of r²SCAN on nine mostly stiff crystals without moments, the gap's dE/d ln V was on average 1.0 eV from the measured one and its dE/dP 7 meV per GPa, though a soft crystal's error per GPa can be many times that."}, "notes": ["The slopes leave out spin–orbit coupling, which can change them.", "The remaining notes are on the crystal's structure and ground state.", "The gap of a halide in r²SCAN is typically 25 to 35% too narrow, by our tests.", "With spin–orbit coupling a gap in r²SCAN is usually too narrow, so it needn't be nearer the real one than the gap without."], "caution": "Some of these results are doubtful; see the notes after them.", "structure": {"cell": {"a": 4.646, "c": 14.506}, "sites": [["Cs", "4e", 0, 0, 0.3569], ["Hg", "2a", 0, 0, 0], ["F", "4c", 0, 0.5, 0], ["F", "4e", 0, 0, 0.1545]], "relaxed_in": "r²SCAN", "starting_structure": "a calculated one from the Materials Project"}, "values": {"gap_slope_with_pressure_meV_per_GPa": -81.4, "gap_slope_with_log_volume_eV": 2.74, "least_direct_gap_slope_with_log_volume_eV": -0.69, "hydrostatic_bulk_modulus_GPa": 33.7}, "ground_state": {"method": "r²SCAN", "program": "dft", "energy_above_hull_meV_per_atom": 0, "band_gap_eV": 2.59, "band_gap_with_spin_orbit_eV": 2.48, "magnetic_order": "none"}, "notes_on_the_results": {"notes": ["With 2% less and more volume (steps of 0.02 in ln V), and the shape and atoms relaxed, the pressure changes by +0.72 and −0.63 GPa, which is a bulk modulus of 33.7 GPa. Each 1% of volume changes a by 0.39% and c by 0.21%.", "The r²SCAN gap changes by −54 meV when squeezed and by +55 meV when stretched, so dE/d ln V is 2.74 eV and dE/dP is −81.4 meV per GPa.", "The least direct gap changes by +15 meV when squeezed and by −12 meV when stretched, so its dE/d ln V is −0.69 eV and its dE/dP is 20.4 meV per GPa.", "A slope of under 1 eV in the volume is within the method's error, so even its sign is unsure."]}, "run_times": {"this_property": ["r²SCAN relaxation in a fixed cell, 5 runs (7 atoms, 243 k-points): from 9 s (1 step) to 15 s (4 steps) on 4 vCPUs (AMD EPYC), summing to 63 s.", "r²SCAN single point with band energies, 3 runs (7 atoms, 75 k-points, bands at 41 k-points): 9 s each on 4 vCPUs (AMD EPYC), summing to 27 s.", "Together these used 6.0 vCPU-minutes."]}}